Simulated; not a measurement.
{"formula": "SrLaTeSe", "space_group": "R3m", "property": "plasma frequency and Fermi velocity", "method": {"name": "r²SCAN+rVV10", "program": "The DFT code and BoltzTraP2 26.3.1", "known_error": "In our tests on 28 metals, its plasma frequencies missed the measured ones by 13% in the median and were mostly too high, most of all in the magnets Fe and FeSn, at 1.7 and 2.6 times the measured."}, "notes": ["BoltzTraP2 interpolated the bands from 169 irreducible k-points. The sums over the Fermi surface are at 300 K, without spin–orbit coupling. The plasma frequency is Drude's, unscreened. All electrons are taken to have one mean free path λ, which isn't calculated. Correlations that make electrons heavier are left out."], "values": {"plasma_frequency_eV": 3.35, "rms_fermi_velocity_1e5_m_per_s": 5.32, "resistivity_times_mean_free_path_1e-16_ohm_m2": 24.2, "lowest_plasma_frequency_eV": 3.05, "highest_plasma_frequency_eV": 3.5, "resistivity_times_mean_free_path_along_best_axis_1e-16_ohm_m2": 22.7, "resistivity_times_mean_free_path_along_worst_axis_1e-16_ohm_m2": 28.1}, "structure": {"cell": {"a": 4.446, "c": 22.363}, "sites": [["Sr", "3a", 0, 0, 0], ["La", "3a", 0, 0, 0.4878], ["Te", "3a", 0, 0, 0.2425], ["Se", "3a", 0, 0, 0.7445]], "relaxed_in": "r²SCAN+rVV10", "starting_structure": "a calculated one from the Alexandria database"}, "ground_state": {"method": "r²SCAN+rVV10", "program": "dft", "energy_above_hull_meV_per_atom": 79, "magnetic_order": "none"}, "notes_on_the_results": {"notes": ["The plasma frequency is 3.50 eV in the ab plane and 3.05 along c, with a root mean square of 3.35. On their own k-mesh, these sums have 0.48 states per eV and atom at the Fermi level.", "The resistivity times λ is 22.7 × 10⁻¹⁶ Ω m² in the ab plane and 28.1 along c, with a harmonic mean of 24.2."]}, "run_times": {"this_property": ["r²SCAN+rVV10 single point with band energies, 2 runs (4 atoms, 392 k-points): 23 s (bands at 88 k-points) and 31 s (bands at 169 k-points) on 4 vCPUs (Intel Xeon).", "r²SCAN+rVV10 single point with band energies (4 atoms, 392 k-points, bands at 320 k-points): 8 s on 16 vCPUs (AMD EPYC).", "BoltzTraP2, band interpolation and Boltzmann transport, 2 runs (4 atoms, 2 bands): 3 s (88 irreducible k-points) and 5 s (169 irreducible k-points) on 4 vCPUs (Intel Xeon).", "Together these used 6.3 vCPU-minutes."]}}